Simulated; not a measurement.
{"title": "H₂O breaking the Si–O back bond of (*O)₂SiF₂, on amorphous SiO₂ with 1.4 free OH per nm² (after 1 HF), at site 1", "sort": "cleavage of a back bond", "process": "chemical etching, by neutral molecules or atoms in a vacuum, with no ions, light or solvent", "equation": "(*O)₂SiF₂ + H₂O(g) → (*O)SiF₂(OH) + *OH", "notation": "A star marks an atom that is bound to the rest of the solid, a dot a dangling bond, and (g) one molecule or atom in the gas.", "surface": "amorphous SiO₂ with 1.4 free OH per nm². On the reacting Si atom, F took the place of OH. The surface had already been through (*O)₃SiF + HF(g) → (*O)₂SiF₂ + *OH. Each earlier step gave the lowest such product that a search found, whatever its barrier. The values are those of this slab's site 1 alone, and a glass's other sites can differ widely, even with the same formula.", "molecules": ["H₂O, water"], "series": [{"series": "A molecule breaks one of a surface atom's bonds (the proton's relay: none; the surface: amorphous SiO₂ with 1.4 free OH per nm²; the site: 1; the bond: to *O (a back bond); the atom's end groups: F₂; the atom's bonds to the solid: 2; the earlier steps: 1 × HF)", "what_changes": "the etchant", "here": "H₂O"}, {"series": "A molecule breaks one of a surface atom's bonds (the etchant: H₂O; the proton's relay: none; the atom's end groups: F₂; the atom's bonds to the solid: 2; the earlier steps: 1 × HF; the kind of bond: one to the solid)", "what_changes": "the surface and its site, and where an atom has unlike bonds the one that breaks", "here": "amorphous SiO₂ with 1.4 free OH per nm²; site 1; (*O)₂SiF₂; bond to *O (a back bond)"}, {"series": "A molecule breaks one of a surface atom's bonds (the etchant: H₂O; the proton's relay: none; the surface: amorphous SiO₂ with 1.4 free OH per nm²; the site: 1; the atom's end groups at first: F; the kind of bond: one to the solid; the earlier steps' gas: HF)", "what_changes": "the number of earlier steps on that atom", "here": "1, (*O)₂SiF₂, bond to *O (a back bond)"}], "method": {"slab": "The slab was cut from a glass that the learned potential PET-MAD-S 1.6 quenched from the melt, and that r²SCAN+rVV10 relaxed to zero stress. Its lower part is held, and the cut bonds there are capped with H or OH. That potential chose which silanols to condense, and annealed the top, and r²SCAN+rVV10 then chose among several forms. For this record DFT relaxed all but the 34 held atoms of the slab's 96 (Si₂₉H₈O₅₇F₂), in a periodic cell of 12.05 by 12.04 Å at 91° (1.45 nm²) that is 25 Å high. The cell's sides and the held atoms' places were set beforehand, with our DFT code, another plane-wave PAW code.", "dft": "Plane-wave PAW DFT in VASP 6.6.1, with a cutoff of 500 eV, the Γ point alone, Gaussian smearing of 0.01 eV and a dipole correction. Each gas is one molecule in a box, at the same cutoff. The PAW datasets are VASP's F_GW_new, H_GW, O_GW_new and Si, whose projectors are applied in real space on slabs. Structures were converged on r²SCAN+rVV10's own forces, to 0.03 eV/Å unless a doubt says otherwise, by our optimiser, in which a learned potential only chooses the next point. Each energy is then a single point from a fresh start, with its total moment held at a whole number. Where a closed shell on a slab had orbitals that polarise easily, or a narrow gap, a start with opposed moments was tried too, and a triplet if that won, if the gap was narrow or, in r²SCAN+rVV10, if one atom had filled and empty levels close together. A molecule with a small gap was tried at other total moments. Other methods began from r²SCAN+rVV10's moments, and on a slab kept an open shell's total. The lowest state is given, and that search can miss a lower one. The values in HSE06-D3(BJ), rev-vdW-DF2 and RPBE are such single points on r²SCAN+rVV10's structures, and not those methods' own minima or saddles. RPBE has no dispersion term, so can put a state that dispersion binds, as it does a large adsorbed molecule, far too high. Short launches in RPBE start each run, seed its spins, and print the charges of r²SCAN+rVV10's orbitals, which they then hold still. Their energies and forces, of which VASP can warn, aren't used. HSE06's exact exchange is on VASP's coarser grid (PRECFOCK = Fast), which by an estimate puts about 1% of such cases off by 0.02 to 0.05 eV, or over 10% of a small value.", "search": "Paths were searched with the potential PET-MAD (PET-MAD-S 1.6, learned from r²SCAN without spin), with D3(BJ) added. From 2 choices of reacting atoms it relaxed 179 poses with the bonds half made, tried to climb from 26 of them to saddles, and drove the bonds from 16 other starts, and found 42 paths, repeats included. 6 of the lowest paths were then tried in DFT. The record gives one that runs downhill from the gas if there is one, and otherwise the lowest, preferring those without side reactions. Each saddle has a negative curvature in DFT, and was followed down on both sides. A lower path, or another reaction altogether, may exist. Any barrier between the gas and the path's start wasn't searched for in DFT. Beside those counts, a second search from 40 new starts, with another learned potential, offered DFT two further paths. The lowest product was also sought by a second search, from new starts.", "clusters": "A value “on a cluster” is the slab's in HSE06-D3(BJ), plus the named method's less HSE06-D3(BJ)'s on H16F2O8Si5, which is cut from each structure around the reacting atoms, with H on its 14 cut bonds. A gas is its own cluster. Those runs are PySCF's, all-electron and scalar-relativistic (X2C), with density fitting and no counterpoise correction. The functionals are in x2c-TZVPPall with added diffuse functions, and the VV10 and rVV10 terms are evaluated on densities that were converged without them. Whatever the cluster leaves out, such as most of a molecule's binding by dispersion, stays the hybrid's. As a test of the cut, the change from r²SCAN+rVV10 to HSE06-D3(BJ) in the barrier differs by 0.02 eV between cluster and slab, or 1% of that value. In six steps of deposition, ωB97M-V's values on a cluster lay a mean 0.07 eV (6%) from its values on the whole slab in our DFT code, mostly binding more, and 0.19 eV (25%) for one adsorption.", "zero_point_terms": "They are harmonic, from the vibrations of 9 atoms at and around the reacting bonds, with all the others held. DFT's are from central differences of 0.03 Å, which soften the turning of an X–H, so that a free H₂'s or HF's reads up to about 200i cm⁻¹. "}, "known_errors": ["Where 17 saddles from the same search were set against experiments, mostly for small molecules on silicon and metals, r²SCAN+rVV10's energy from the gas was off by 0.38 eV on average (70% of their mean size), and too low in 16. Against seven measured activation energies of eliminations from silanes, halodisilanes and germanes in the gas, r²SCAN+rVV10 with zero-point terms was off by 0.18 eV on average (8%), and missed our mark on the changes between like reactions (0.28 eV off, or about 100% of their mean size). On those molecules ωB97M-V (7%) and CCSD(T) (5%) met our marks. The highest step of one atom's removal didn't predict the measured activation energies of eight whole etches of Si and SiO₂, and missed our mark. Three of those, all by halogens or their atoms, had a stage for which no path to a stable product was found, and the other five were off by 0.8 eV on average (about 80%). These checks, and any counts of repeated searches, are from calculations in our DFT code, another code. The quickest 26 of 28 steps that were searched afresh in both codes had the same sort of outcome, though in one a search found only a part of the path. Their r²SCAN+rVV10 barriers and other energies differed by a mean 0.018 eV (under 2%), and by at most 0.05 eV but for two reaction energies (0.13 and 0.28 eV), whose searches probably found different products. The other 2 weren't compared.", "In a random 44 steps with a whole barrier, a harder search from another seed moved that by a mean 0.04 eV (3%), and lowered no highest saddle by over 0.05 eV, but in two it found only a barrier 0.3 or 0.5 eV (5 or 48%) higher. Of eight with a partial or stray path, it lowered one by 1.05 eV (75% of those barriers' mean). Of 11 with no barrier, it gave a saddle in one. ", "Energies are electronic ones, extrapolated to no smearing, with no zero-point, thermal or entropy terms and no spin–orbit coupling. They hold for this slab and coverage, and the slab's size wasn't varied for this case.", "A surface that earlier steps prepared may not be in its lowest form. "], "doubts": ["This is one patch of 1.5 nm² of one glass, whose sites differ from each other and from other patches'. It has strained small rings, and hollows about 5 Å deep. Its two silanols are a vicinal pair, with no hydrogen bond. One top Si is strongly flattened, and may be unusually reactive."], "reacting_bonds": {"mechanism_searched": "The reacting Si atom gains OH, and the O atom from which it parts gains H.", "site_and_mechanism": "directly", "bonds_to_form": ["Si79–O97", "O68–H98"], "bonds_to_break": ["O97–H98", "Si79–O68"]}, "outcome": "One saddle was found on the path. ", "values": [{"quantity": "barrier", "definition": "The energy of the saddle less that of the path's start.", "eV": {"r²SCAN+rVV10": 1.19, "HSE06-D3(BJ)": 1.25, "rev-vdW-DF2": 1.11, "RPBE": 1.35, "ωB97M-V on a cluster": 1.33}, "agreement": "The slab's 3 methods with dispersion span 0.14 eV, or 12% of r²SCAN+rVV10's value.", "zero_point_term_to_add_eV": {"r²SCAN+rVV10": -0.1}}, {"quantity": "saddle's energy from the gas", "definition": "The energy of the saddle less that of the reactants apart. It's negative where the saddle lies below the gas's level.", "eV": {"r²SCAN+rVV10": 0.67, "HSE06-D3(BJ)": 0.84, "rev-vdW-DF2": 0.67, "RPBE": 1.52, "ωB97M-V on a cluster": 0.86}, "agreement": "The slab's 3 methods with dispersion agree on the sign, and span 0.17 eV, or 25% of r²SCAN+rVV10's value. RPBE, without dispersion, has the same sign as r²SCAN+rVV10.", "zero_point_term_to_add_eV": {"r²SCAN+rVV10": 0.0}}, {"quantity": "reverse barrier", "definition": "The energy of the saddle less that of the path's end.", "eV": {"r²SCAN+rVV10": 1.5, "HSE06-D3(BJ)": 1.65, "rev-vdW-DF2": 1.5, "RPBE": 1.97, "ωB97M-V on a cluster": 1.66}, "agreement": "The slab's 3 methods with dispersion span 0.15 eV, or 10% of r²SCAN+rVV10's value.", "zero_point_term_to_add_eV": {"r²SCAN+rVV10": -0.09}}, {"quantity": "largest rise", "definition": "Each method's own largest rise from one state to a later one, between the reactants and the products, among the states that it calculated. In r²SCAN+rVV10 it's from the path's start to the saddle.", "eV": {"r²SCAN+rVV10": 1.19, "HSE06-D3(BJ)": 1.25, "rev-vdW-DF2": 1.11, "RPBE": 1.52, "ωB97M-V on a cluster": 1.33}, "agreement": "The slab's 3 methods with dispersion span 0.14 eV, or 12% of r²SCAN+rVV10's value.", "zero_point_term_to_add_eV": {"r²SCAN+rVV10": -0.1}}, {"quantity": "adsorption energy", "definition": "The energy of the path's start less that of the reactants apart. It's negative where the gas binds, before it reacts. Only places near the reacting sites were searched.", "eV": {"r²SCAN+rVV10": -0.52, "HSE06-D3(BJ)": -0.41, "rev-vdW-DF2": -0.44, "RPBE": 0.17, "ωB97M-V on a cluster": -0.47}, "agreement": "The slab's 3 methods with dispersion agree on the sign, and span 0.11 eV, or 21% of r²SCAN+rVV10's value. RPBE, without dispersion, has the opposite sign to r²SCAN+rVV10.", "zero_point_term_to_add_eV": {"r²SCAN+rVV10": 0.09}}, {"quantity": "reaction energy", "definition": "The energy of the path's end less that of the reactants apart. It's negative where the step releases energy. The product is the minimum in which this path ends, and may not be the lowest.", "eV": {"r²SCAN+rVV10": -0.83, "HSE06-D3(BJ)": -0.81, "rev-vdW-DF2": -0.83, "RPBE": -0.45, "ωB97M-V on a cluster": -0.8}, "agreement": "The slab's 3 methods with dispersion agree on the sign, and span 0.02 eV, or 2% of r²SCAN+rVV10's value. RPBE, without dispersion, has the same sign as r²SCAN+rVV10.", "zero_point_term_to_add_eV": {"r²SCAN+rVV10": 0.09}}], "rate_constants": {"about": "log₁₀ of rates in s⁻¹ over one saddle at one site, by harmonic transition-state theory. Each takes its method's energies, and r²SCAN+rVV10's quantum vibrations of the atoms that the zero-point terms cover, with those under 50 cm⁻¹ raised to that. The spread is that of the methods with dispersion. It isn't the whole error, since tunnelling, other paths, anharmonic motion and the other atoms' entropy are left out. None is given where a barrier is too low for the theory, or from a molecule that the method binds by under 3kT. They haven't been checked against measurements, and aren't rates of growth or etching.", "tables": [{"of": "From the gas over the saddle. It's for a free site and an ideal gas at 1 Torr, and holds while adsorbed molecules mostly desorb again. None is given where they would mostly fill the site. ", "rates": [{"celsius": 25, "log10_per_second": {"r²SCAN+rVV10": -9.1, "HSE06-D3(BJ)": -11.9, "rev-vdW-DF2": -9.1, "RPBE": -23.4, "ωB97M-V on a cluster": -12.3}, "spread_in_decades": 3.2}, {"celsius": 250, "log10_per_second": {"r²SCAN+rVV10": -4.5, "HSE06-D3(BJ)": -6.1, "rev-vdW-DF2": -4.5, "RPBE": -12.7, "ωB97M-V on a cluster": -6.3}, "spread_in_decades": 1.8}, {"celsius": 600, "log10_per_second": {"r²SCAN+rVV10": -1.9, "HSE06-D3(BJ)": -2.9, "rev-vdW-DF2": -1.9, "RPBE": -6.8, "ωB97M-V on a cluster": -3.0}, "spread_in_decades": 1.1}]}, {"of": "From the path's start over the saddle. The molecule can desorb instead, so this doesn't rank gases by how readily they react.", "rates": [{"celsius": 25, "log10_per_second": {"r²SCAN+rVV10": -6.3, "HSE06-D3(BJ)": -7.3, "rev-vdW-DF2": -4.9, "RPBE": null, "ωB97M-V on a cluster": -8.7}, "spread_in_decades": 3.8}, {"celsius": 250, "log10_per_second": {"r²SCAN+rVV10": 1.5, "HSE06-D3(BJ)": 1.0, "rev-vdW-DF2": 2.3, "RPBE": null, "ωB97M-V on a cluster": 0.2}, "spread_in_decades": 2.1}, {"celsius": 600, "log10_per_second": {"r²SCAN+rVV10": 5.7, "HSE06-D3(BJ)": 5.3, "rev-vdW-DF2": 6.1, "RPBE": null, "ωB97M-V on a cluster": 4.9}, "spread_in_decades": 1.2}]}, {"of": "Backwards from the path's end over the saddle.", "rates": [{"celsius": 25, "log10_per_second": {"r²SCAN+rVV10": -11.7, "HSE06-D3(BJ)": -14.2, "rev-vdW-DF2": -11.6, "RPBE": -19.6, "ωB97M-V on a cluster": -14.4}, "spread_in_decades": 2.8}, {"celsius": 250, "log10_per_second": {"r²SCAN+rVV10": -1.5, "HSE06-D3(BJ)": -2.9, "rev-vdW-DF2": -1.4, "RPBE": -5.9, "ωB97M-V on a cluster": -3.0}, "spread_in_decades": 1.6}, {"celsius": 600, "log10_per_second": {"r²SCAN+rVV10": 4.0, "HSE06-D3(BJ)": 3.2, "rev-vdW-DF2": 4.0, "RPBE": 1.3, "ωB97M-V on a cluster": 3.1}, "spread_in_decades": 0.9}]}]}, "notes": ["Where two minima follow each other on the path, the saddle between them wasn't located. They can differ in conformation or in bonding.", "A separate search over sites and conformers found no product of this equation alone that lies more than 0.05 eV below this path's."], "states": {"about": "All of these are r²SCAN+rVV10's, unless a key names another method. An atom's number is its place in the cell, and a bonded neighbour is any atom within about 1.3 times the sum of the covalent radii, which at a saddle can be a mere contact. Energies count from the surface before the step, with any arriving gas far away. An imaginary wavenumber is from DFT's curvature along a direction that the optimiser's model gave, so its size is roughly a lower limit. Stiff vibrations are the harmonic ones above 1300 cm⁻¹, of the atoms around the reacting bonds alone. A slab's gap and edges are those of the whole thin slab at its k-points, surface states and underside included, so they aren't the material's own. Where a molecule has no bound empty level, its LUMO is a state of its box. The dipole is the whole cell's, and is positive where its positive end is on top. Bader's charges are from VASP's smooth valence density, in basins that critic2 found, and in tests lay up to 0.23 e from those of our DFT code (about 6% of Si's, and 10% of H's). ", "in_order": [{"state": "the surface before the step", "is": "a minimum", "lengths_Å": {"Si79–O68": 1.61}, "bonded_neighbours_Å": {"O68": "Si79 1.61, Si62 1.63", "Si79": "F95 1.58, F94 1.58, O70 1.59, O68 1.61"}, "bader_charges_e": {"O68": -1.62, "Si79": 3.26}, "gap_eV": {"r²SCAN+rVV10": 6.0, "HSE06-D3(BJ)": 7.12}, "band_edges_from_the_vacuum_eV": {"r²SCAN+rVV10": {"highest_filled": -8.19, "lowest_empty": -2.19}, "HSE06-D3(BJ)": {"highest_filled": -9.14, "lowest_empty": -2.01}}, "dipole_e_Å": -0.59, "angles_deg": {"Si79–O68–Si62": 130}}, {"state": "the arriving gas", "is": "a molecule of H₂O", "lengths_Å": {"O97–H98": 0.96}, "stiff_vibrations_per_cm": [1629, 3778, 3882], "bonded_neighbours_Å": {"O97": "H98 0.96, H99 0.96", "H98": "O97 0.96"}, "bader_charges_e": {"O97": -1.25, "H98": 0.62}, "homo_lumo_gap_eV": {"r²SCAN+rVV10": 7.19, "HSE06-D3(BJ)": 7.95}}, {"state": "the path's start", "is": "a minimum", "energy_eV": -0.52, "lengths_Å": {"Si79–O97": 2.73, "O68–H98": 3.61, "O97–H98": 0.96, "Si79–O68": 1.61}, "stiff_vibrations_per_cm": [1646, 3584, 3835], "bonded_neighbours_Å": {"O68": "Si79 1.61, Si62 1.63", "Si79": "F94 1.59, F95 1.60, O70 1.60, O68 1.61", "O97": "H98 0.96, H99 0.97", "H98": "O97 0.96"}, "bader_charges_e": {"O68": -1.62, "Si79": 3.27, "O97": -1.3, "H98": 0.64, "sum over the atoms from the gas": 0.01}, "gap_eV": {"r²SCAN+rVV10": 5.82, "HSE06-D3(BJ)": 6.95}, "dipole_e_Å": -0.6, "other_bonds_since_the_reactants": "O50–Si71 formed"}, {"state": "intermediate 1", "is": "a minimum", "energy_eV": -0.45, "lengths_Å": {"Si79–O97": 2.09, "O68–H98": 2.82, "O97–H98": 0.96, "Si79–O68": 1.64}, "other_bonds_since_the_reactants": "O50–Si71 formed"}, {"state": "the saddle", "is": "a saddle", "energy_eV": 0.67, "lengths_Å": {"Si79–O97": 1.75, "O68–H98": 1.23, "O97–H98": 1.19, "Si79–O68": 1.89}, "angles_deg": {"H98–O97–Si79": 84, "O68–Si79–O97": 72, "O97–H98–O68": 126, "Si79–O68–H98": 77}, "imaginary_wavenumber_per_cm": 1068, "stiff_vibrations_per_cm": [1968, 3592], "bonded_neighbours_Å": {"O68": "H98 1.23, Si62 1.64, Si79 1.89", "Si79": "F94 1.60, F95 1.61, O70 1.65, O97 1.75, O68 1.89", "O97": "H99 0.97, H98 1.19, Si79 1.75", "H98": "O97 1.19, O68 1.23"}, "bader_charges_e": {"O68": -1.54, "Si79": 3.27, "O97": -1.49, "H98": 0.67, "sum over the atoms from the gas": -0.07}, "gap_eV": {"r²SCAN+rVV10": 5.88, "HSE06-D3(BJ)": 7.0}, "dipole_e_Å": -0.93, "other_bonds_since_the_reactants": "O50–Si71 formed"}, {"state": "the path's end", "is": "a minimum", "energy_eV": -0.83, "lengths_Å": {"Si79–O97": 1.61, "O68–H98": 0.97, "O97–H98": 1.91, "Si79–O68": 3.62}, "stiff_vibrations_per_cm": [3420, 3629], "bonded_neighbours_Å": {"O68": "H98 0.97, Si62 1.61", "Si79": "F94 1.57, F95 1.58, O70 1.60, O97 1.61", "O97": "H99 0.98, Si79 1.61", "H98": "O68 0.97"}, "bader_charges_e": {"O68": -1.5, "Si79": 3.26, "O97": -1.52, "H98": 0.7, "sum over the atoms from the gas": -0.11}, "gap_eV": {"r²SCAN+rVV10": 5.95, "HSE06-D3(BJ)": 7.08}, "dipole_e_Å": -0.89, "other_bonds_since_the_reactants": "O50–Si71 formed"}]}, "structures": {"about": "Positions in Å of the reacting groups and the atoms that hold them, with the vacuum along +z. The minima and saddles are r²SCAN+rVV10's. The slab is periodic in its plane, so two bonded atoms may be printed a cell apart.", "the path's start": "Si62 13.11 6.19 12.82; O68 11.54 5.93 13.15; O70 9.50 5.01 14.78; Si79 10.76 5.98 14.56; F94 11.72 5.93 15.82; F95 10.15 7.46 14.66; O97 11.93 3.52 14.74; H98 12.11 3.43 15.68; H99 11.30 2.81 14.52", "the saddle": "Si62 13.08 6.20 12.82; O68 11.49 5.88 13.11; O70 9.02 5.74 15.44; Si79 10.48 5.96 14.71; F94 11.59 5.99 15.85; F95 10.28 7.53 14.39; O97 10.62 4.27 14.24; H98 11.18 4.71 13.29; H99 10.04 3.51 14.43", "the path's end": "Si62 12.98 6.20 12.71; O68 11.37 6.07 12.67; O70 8.90 5.81 15.57; Si79 10.18 4.90 15.88; F94 9.91 3.93 17.09; F95 11.34 5.88 16.32; O97 10.71 4.10 14.59; H98 11.00 5.31 13.14; H99 10.48 3.16 14.42"}, "run_times": ["search for the lowest product with the learned potential PET-MAD and D3(BJ), 2 runs (96 to 99 atoms): 428 to 681 s each on 16 vCPUs (AMD EPYC).", "relaxations with the learned potential PET-MAD and D3(BJ) (96 atoms): 351 s on 8 vCPUs (AMD EPYC).", "search for the step's paths with the learned potential PET-MAD and D3(BJ) (99 atoms): 4,314 s on 16 vCPUs (AMD EPYC).", "starts for a second search with the learned potential PET-MAD and D3(BJ) (99 atoms): 480 s on 8 vCPUs (AMD EPYC).", "searches for saddles and their ends with a learned potential, and not DFT (99 atoms): 140 s on one shared H100.", "single points on a second search's paths with the learned potential PET-MAD and D3(BJ) (99 atoms): 146 s on 4 vCPUs (Intel Xeon).", "first guesses at the step's saddles with the learned potential PET-MAD and D3(BJ) (99 atoms): 295 s on 16 vCPUs (Intel Xeon).", "relaxations with a learned potential, and not DFT (99 atoms): 53 s on one shared H100.", "checks of the proposed structures with the learned potential PET-MAD and D3(BJ) (99 atoms): 42 s on 8 vCPUs (AMD EPYC).", "single points of a molecule or a capped cluster in HSE06-D3(BJ), ωB97M-V, r²SCAN+rVV10, in a triple-zeta basis, in PySCF, 4 runs (28 to 31 atoms): 257 to 426 s each on 16 vCPUs (AMD EPYC, Intel Xeon).", "single points of a molecule or a capped cluster in HSE06-D3(BJ), ωB97M-V, r²SCAN+rVV10, in a triple-zeta basis, in PySCF (3 atoms): 12 s on 8 vCPUs (AMD EPYC)."]}